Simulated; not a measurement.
{"formula": "C7H2BrCl2N", "space_group": "P2_1/c", "property": "spin–orbit splittings at the band edges", "method": {"name": "r²SCAN with spin–orbit coupling", "program": "dft", "known_error": "In our tests on 11 semiconductors with no atom heavier than tellurium, r²SCAN's split-off energies were typically 5% under the measured ones (in Carrier and Wei, arXiv:cond-mat/0403409), while its gaps are usually too narrow, and its spin splittings have had only one test against measurement (Sakano et al., arXiv:1205.3005)."}, "notes": ["The bands, and so the gap, were made self-consistent with spin–orbit coupling, with no atom moved.", "The crystal has an inversion, which with time reversal keeps every level twofold, so no band's spins are split.", "The remaining notes are on the crystal's structure and ground state.", "In a crystal of molecules, the gap in r²SCAN+rVV10 was typically 35 to 45% narrower than by G₀W₀ in our tests."], "values": {"r²SCAN_gap_without_the_coupling_eV": 3.5, "r²SCAN_gap_with_the_coupling_eV": 3.49, "valence_top_at": "Γ", "conduction_bottom_at": "Γ", "valence_spin_splitting_meV": 0, "valence_spin_splitting_coefficient_α_eV_Å": 0, "conduction_spin_splitting_meV": 0, "conduction_spin_splitting_coefficient_α_eV_Å": 0}, "structure": {"cell": {"a": 3.831, "b": 11.681, "c": 17.651, "beta": 96.34}, "sites": [["C", "4e", 0.0333, 0.2189, 0.4514], ["C", "4e", 0.0644, 0.1681, 0.3813], ["C", "4e", 0.0619, 0.7273, 0.1843], ["C", "4e", 0.1219, 0.6742, 0.5427], ["C", "4e", 0.224, 0.665, 0.681], ["C", "4e", 0.248, 0.6174, 0.6087], ["C", "4e", 0.3626, 0.6074, 0.7483], ["H", "4e", 0.1398, 0.6353, 0.4878], ["H", "4e", 0.1888, 0.0855, 0.3767], ["N", "4e", 0.4824, 0.5604, 0.8027], ["Br", "4e", 0.2178, 0.1458, 0.5421], ["Cl", "4e", 0.0079, 0.6706, 0.2717], ["Cl", "4e", 0.4287, 0.0169, 0.1027]], "relaxed_in": "r²SCAN+rVV10", "starting_structure": "a measured one from the Crystallography Open Database"}, "ground_state": {"method": "r²SCAN+rVV10", "program": "dft", "energy_above_hull_meV_per_atom": 290, "magnetic_order": "none"}, "notes_on_the_results": {"notes": ["Without the coupling, neither edge is a threefold level that lies clear of the other bands, so no split-off energy is given."]}, "run_times": {"this_property": ["r²SCAN single point, 2 runs (52 atoms): 15 s (12 k-points) and 33 s (60 k-points) on 16 vCPUs (Intel Xeon).", "r²SCAN single point with band energies, 2 runs (52 atoms, 12 k-points): 7 s (bands at 10 k-points) and 36 s (bands at 40 k-points) on 16 vCPUs.", "r²SCAN+SOC single point with band energies (52 atoms, 12 k-points, with a search for the band edges over many further k-points): 35 s on 16 vCPUs (AMD EPYC).", "Together these used 34 vCPU-minutes."]}}